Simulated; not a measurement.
{"formula": "BaDy2CoO5", "space_group": "Immm", "property": "refractive index and optical absorption", "method": {"name": "r²SCAN+U by independent particles, moved to HSE06's gap, without excitons, local fields, phonons or spin–orbit coupling", "program": "our DFT code", "known_error": "We have no test on magnets or with 4f electrons held in the core, and in our tests on 54 other crystals with direct gaps over 1.2 eV, it missed the refractive index measured below the gap by 3% on average."}, "notes": ["In a magnet one shift for all transitions is crude, and those within an ion's own shell, which colour many such crystals, are missing. The 4f electrons of Dy are held in the core, so every transition from or to them is missing, and the real crystal can absorb light below these onsets.", "The onsets share the error of HSE06's gap. In our tests on 44 magnetic insulators of 3d metals, HSE06 missed the measured gap, mostly an edge of absorption, by 0.7 eV on average, and was usually too wide.", "The remaining notes are on the crystal's structure and ground state.", "A real form can lie above another if it is made at high pressure or temperature. DFT can also misrank two forms, as r²SCAN puts rutile above anatase, and hcp Co above bcc.", "Dy is calculated as trivalent, with its 4f electrons held in the core, so their moment and levels are left out. Its PAW file is pslibrary's, regenerated with an added f projector that was set by agreement with VASP.", "In our tests on oxides, the gap in r²SCAN with a U missed measured ones by 0.5 eV on average, and was about as often too wide as too narrow.", "r²SCAN+U can choose the wrong magnetic order, or give one to a crystal that really has none."], "caution": "Some of these results are doubtful; see the notes after them.", "structure": {"cell": {"a": 3.747, "b": 5.772, "c": 11.476}, "sites": [["Ba", "2a", 0, 0, 0], ["Dy", "4j", 0.5, 0, 0.2965], ["Co", "2c", 0.5, 0.5, 0], ["O", "2d", 0.5, 0, 0.5], ["O", "8l", 0, 0.241, 0.3491]], "relaxed_in": "r²SCAN+U (U = 2.3 eV on Co)", "starting_structure": "a measured one from the Crystallography Open Database"}, "values": {"refractive_index_at_long_wavelengths": 2.03, "electronic_permittivity": 4.13, "refractive_index_at_589_nm": 2.08, "refractive_index_at_589_nm_by_polarisation": {"along a": 2.09, "along b": 2.06, "along c": 2.08}, "birefringence_at_long_wavelengths": 0.022, "birefringence_at_589_nm": 0.027, "abbe_number": 34, "onset_of_direct_absorption_at_1_per_μm_eV": 3.89, "onset_above_band_gap_eV": 0.7, "onset_of_direct_absorption_at_10_per_μm_eV": 5.19, "direct_absorption_at_589_nm_per_μm": 0, "efficiency_of_an_ideal_solar_cell_0.5_μm_thick_by_direct_absorption_percent": 0.3}, "ground_state": {"method": "r²SCAN+U", "program": "our DFT code", "energy_above_hull_meV_per_atom": 12, "magnetic_order_without_4f_moments": "antiferromagnetic"}, "notes_on_the_results": {"notes": ["Every transition is moved up by 0.80 eV, which makes the least direct gap 3.18 eV, as in HSE06. That is also its band gap.", "The transition across r²SCAN+U's least direct gap is forbidden or nearly so: its Kane energy 2|p|²/m is under 0.01 eV. No transition at that point up to 3.0 eV higher has a mean Kane energy of 1 eV.", "Direct absorption that is under 1 per μm, but can still matter in a thick piece, begins at the least direct gap of 3.18 eV.", "Some polarisation reaches 1 per μm at 3.85 eV, and at 4.02 eV all of them do, a spread of 0.17 eV. By axis, it is first reached at 3.89 eV along a, 3.85 eV along b and 4.01 eV along c. In between, the strongest absorption falls back to 1.5 per μm, at 4.01 eV.", "Up to 10 eV, the mean ε₂, smoothed by 0.1 eV, has a peak of 6.1 at 9.3 eV.", "Sunlight (AM1.5G) offers 1.1 mA/cm² above the band gap of 3.18 eV, of which a film 500 nm thick on a mirror, with no reflection at its front, absorbs 0.1. With only the radiative loss of a perfect absorber with that gap, a film's efficiency would be 0.3%.", "The order of its spins splits polarisations that the given structure makes alike, so the spread of the onsets is unsure, and the birefringence may owe something to that order.", "The remaining notes are on the crystal's structure and ground state.", "The crystal lies 12 meV per atom above another structure of this formula, one from the Materials Project in space group Pnma."]}, "run_times": {"this_property": ["Our DFT code, HSE06 single point with band energies (18 atoms, 30 k-points, bands at 4 k-points, spin-polarised): 4.5 min on 16 vCPUs (AMD EPYC).", "Our DFT code, r²SCAN+U single point with independent-particle optics (18 atoms, 180 k-points, 90-point k-mesh for the optics, 173 bands, k·p interpolation between the k-points, spin-polarised): 83 s on 16 vCPUs (AMD EPYC).", "Our DFT code, r²SCAN+U single point with independent-particle optics (18 atoms, 180 k-points, 1 k-point for the optics, 66 empty bands, spin-polarised): 29 s on 16 vCPUs (AMD EPYC).", "Together these used 1.7 vCPU-hours."]}}